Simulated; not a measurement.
{"formula": "Mn(BH4)2", "space_group": "P-4n2", "property": "dielectric response", "method": {"name": "r²SCAN finite displacements for the vibrations and the Born charges, by forces and Berry phases, and HSE06 perturbation theory for the electronic permittivity, at 0 K, in its magnetic order", "program": "dft", "known_error": "In our tests of this method on magnetic insulators in which HSE06 gave a value, most of them with a U, the electronic permittivity was typically 5% from the measured one (12 crystals, whose mean errors reached 10%), and the static one typically 7% (15, many measured at room temperature, whose mean errors reached 21%)."}, "notes": ["Perturbation theory here doesn't take r²SCAN with spin, so the electronic permittivity is HSE06's, on the same structure.", "The indices and the reflectance, at normal incidence, hold well below the gap and above the vibrations, and the polarisability is by Clausius and Mossotti's relation. A single permittivity is a mean over directions, and the single index and the reflectance follow from the mean electronic permittivity. The principal indices are listed lowest first, and the birefringence is their spread.", "Tensors have x along a and y in the plane of a and b, and a Born tensor is that of the atom at its site's listed position, with a row for each direction of the field. An element's sites are numbered in the structure's order.", "The listed frequencies are harmonic, at Γ and transverse, with each degenerate set given once. Stability away from Γ wasn't calculated.", "The static permittivity is for a cell that keeps its shape, so it leaves out any part from a piezoelectric strain.", "The remaining notes are on the crystal's structure and ground state.", "The measured crystal that matches it was made under high pressure, and may be only metastable at normal pressure.", "A real form can lie above another if it is made at high pressure or temperature. DFT can also misrank two forms, as r²SCAN puts rutile above anatase, and hcp Co above bcc.", "r²SCAN can choose the wrong magnetic order, or give one to a crystal that really has none."], "caution": "The crystal's structure or ground state is in some doubt; see the notes after the results.", "structure": {"cell": {"a": 5.552, "c": 5.908}, "sites": [["Mn", "2a", 0, 0, 0], ["B", "4f", 0.2503, 0.2497, 0.25], ["H", "8i", 0.0356, 0.2188, 0.2848], ["H", "8i", 0.1411, 0.6714, 0.9149]], "relaxed_in": "r²SCAN", "starting_structure": "a measured one from the Crystallography Open Database"}, "values": {"static_permittivity": 4.94, "electronic_permittivity": 2.97, "ionic_permittivity": 1.97, "refractive_index": 1.72, "principal_refractive_indices": [1.715, 1.715, 1.744], "birefringence": 0.029, "reflectance_below_the_gap": 0.071, "electronic_polarisability_Å3_per_formula_unit": 8.63, "static_permittivity_tensor": [[4.87, 0, 0], [0, 4.87, 0], [0, 0, 5.08]], "electronic_permittivity_tensor": [[2.94, 0, 0], [0, 2.94, 0], [0, 0, 3.04]], "born_charges_e": [{"site": "Mn", "mean": 2.01, "tensor": [[1.97, 0.01, 0], [-0.01, 1.97, 0], [0, 0, 2.08]]}, {"site": "B", "mean": 0.13, "tensor": [[0.15, 0.02, 0.04], [0.02, 0.15, 0.04], [0.06, 0.06, 0.09]]}, {"site": "H1", "mean": -0.29, "tensor": [[-0.5, -0.15, -0.06], [-0.21, -0.18, -0.11], [-0.16, -0.12, -0.18]]}, {"site": "H2", "mean": -0.28, "tensor": [[-0.26, 0.05, 0.28], [0.09, -0.19, -0.09], [0.27, -0.02, -0.38]]}], "infrared_active_frequencies_cm-1": [106, 138, 167, 169, 192, 255, 340, 389, 488, 520, 552, 1079, 1086, 1088, 1123, 1194, 1205, 1339, 2337, 2373, 2375, 2397, 2410, 2421], "permittivity_that_each_adds": [0.01, 0.0, 0.13, 0.12, 0.45, 0.31, 0.56, 0.18, 0.01, 0.02, 0.0, 0.0, 0.0, 0.0, 0.0, 0.06, 0.03, 0.0, 0.0, 0.03, 0.02, 0.01, 0.0, 0.0], "other_optical_frequencies_cm-1": [151, 168, 223, 266, 299, 420, 456, 551, 563, 1085, 1095, 1104, 1147, 1148, 1213, 1337, 1345, 2338, 2352, 2398, 2403, 2420, 2431], "highest_polar_longitudinal_frequency_cm-1": 2421}, "ground_state": {"method": "r²SCAN", "program": "dft", "energy_above_hull_meV_per_atom": 6, "magnetic_order": "antiferromagnetic"}, "notes_on_the_results": {"notes": ["Of the 1.97 that the ions add to the mean permittivity, 0.56 comes from the vibration at 340 cm⁻¹ (kinetic energy 56% B and 35% H), 0.45 from that at 192 cm⁻¹ (51% B, 31% Mn and 18% H) and 0.31 from that at 255 cm⁻¹ (73% H, 16% B and 11% Mn). The lowest vibration that adds 0.1 or more is at 167 cm⁻¹ (49% B, 34% H and 16% Mn), and adds 0.13. The polar vibrations' mean frequency, weighted by what each adds and taken over inverse squares, is 247 cm⁻¹.", "The lowest optical vibration's kinetic energy is 86% H and 12% B, and the highest one's 90% H.", "For comparison, the crystal was relaxed again and calculated wholly in PBEsol, with a U of 3.9 eV on Mn. Its volume there is 0.8% smaller. Its gap on the k-mesh is then 4.36 eV. That gives a mean electronic permittivity of 3.24 and a static one of 5.19, with the lowest vibration at 96 cm⁻¹. That relaxation, and any run in PBEsol with phonons or Berry phases, count in this record's times, but not in its values.", "The remaining notes are on the crystal's structure and ground state.", "The crystal lies 6 meV per atom above another structure of this formula, one from the Materials Project in space group I4_1/acd.", "Without a U, the gap in r²SCAN of a compound with moments on an open d shell can be several times too narrow."]}, "run_times": {"this_property": ["r²SCAN finite-difference Γ-point phonons with their ground state (22 atoms, 48 k-points, spin-polarised): 2.2 min on 16 vCPUs (AMD EPYC).", "r²SCAN single point with Berry-phase polarisation, 2 runs (22 atoms, 4×4×4 k-mesh, spin-polarised): 11 to 23 s each on 4 vCPUs (AMD EPYC).", "r²SCAN single point with Berry-phase polarisation, 17 runs (22 atoms, 4×4×4 k-mesh, spin-polarised): 5 to 10 s each on 16 vCPUs (AMD EPYC), summing to 2.0 min.", "HSE06 single point (22 atoms, 3×3×3 k-mesh, spin-polarised): 15 s on 16 vCPUs (AMD EPYC).", "HSE06 DFPT permittivity and Born charges with their ground state (22 atoms, 3×3×3 k-mesh, further k-points of its own for the field's response, spin-polarised): 65 s on 16 vCPUs (AMD EPYC).", "PBEsol+U single point, 2 runs (22 atoms, spin-polarised): 8 s (48 k-points) and 20 s (200 k-points) on 4 vCPUs (AMD EPYC).", "PBEsol+U relaxation (22 atoms, 48 k-points, spin-polarised, 6 steps): 10 s on 16 vCPUs (AMD EPYC).", "PBEsol+U single point with band energies, 2 runs (22 atoms, 200 k-points, spin-polarised): 8 s (bands at 6 k-points) and 10 s (bands at 52 k-points) on 16 vCPUs (AMD EPYC).", "PBEsol+U DFPT Γ-point phonons, permittivity and Born charges with their ground state (22 atoms, 48 k-points, further k-points of its own for the field's response, spin-polarised): 38 s on 16 vCPUs (AMD EPYC).", "Together these used 1.8 vCPU-hours."]}}